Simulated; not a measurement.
{"formula": "Ta5W4", "space_group": "I4/mmm", "property": "orbital make-up of the electronic states", "method": {"name": "r²SCAN, with Löwdin's projections of the states", "program": "our DFT code", "known_error": "In our tests on 61 crystals, our DFT code and VASP agreed within 0.05 eV on a centre and 1 point on a share nine times in ten, but another choice of orbitals often changes a share by 10 to 60% of itself, and typically moves a centre by 0.1 eV, or by 0.3 for an early metal's d and 0.7 for a metal's p."}, "notes": ["Our DFT code projects the states on free atoms' orbitals, made orthogonal by Löwdin's method, and our own script averages over energy, so counts and shares are approximate.", "A shell's centre is the mean energy of the middle 80% of its filled states, over all its element's atoms, and its marks are the means around their 10% and 90% points. Its count includes its share of the bonds, so a formally empty shell has one too.", "Energies are from the Fermi level, and states are counted down to −17 eV. A shell may have gaps between its marks, so its centre is a mean and needn't be a level. Weight in a distant band can pull a mark far out, and the centre too.", "Densities of states are of both spins, and are converged to about 5%, except beside narrow peaks and in dips. Those at the Fermi level are averaged over about 0.1 eV, so beside a steep edge they take in its tail.", "The rest of the states lies in shells that aren't named, such as most elements' outer s, or in no orbital, as between the atoms. Most metals' empty p shells aren't projected on, so their neighbours' counts and shares take in part of that weight.", "These states are calculated without spin–orbit coupling, which would split Ta 5d and W 5d."], "structure": {"cell": {"a": 9.734, "c": 3.226}, "sites": [["Ta", "2a", 0, 0, 0], ["Ta", "8i", 0.3267, 0, 0], ["W", "8h", 0.3308, 0.3308, 0]], "relaxed_in": "r²SCAN", "starting_structure": "a calculated one from the Alexandria database"}, "values": {"filled_shells": {"Ta 5d": {"electrons_per_atom": 4.0, "centre_eV": -2.04, "lower_mark_eV": -4.3, "upper_mark_eV": -0.5}, "W 5d": {"electrons_per_atom": 5.0, "centre_eV": -2.16, "lower_mark_eV": -4.2, "upper_mark_eV": -0.6}}, "states_at_the_fermi_level_per_eV_per_atom": 0.78, "mean_states_per_eV_per_atom_in_ranges_from_the_fermi_level": {"−1.5 to 0 eV": 1.24, "−0.3 to 0 eV": 0.91, "0 to 0.3 eV": 0.62, "0 to 1.5 eV": 0.39}, "shares_at_the_fermi_level_percent": {"Ta 5d": 49, "W 5d": 36, "the rest": 15}, "states_at_the_fermi_level_per_eV_per_atom_of_its_element": {"Ta 5d": 0.68, "W 5d": 0.64}}, "ground_state": {"method": "r²SCAN", "program": "our DFT code", "energy_above_hull_meV_per_atom": 8, "magnetic_order": "none"}, "notes_on_the_results": {"notes": ["Within 1.5 eV of the Fermi level the density of states, per eV and atom and averaged over about 0.1 eV, is highest (1.49) at −0.75 eV. It stays above half of that from −2.38 to +0.03 eV, which reaches beyond those 1.5 eV. Within 1.5 eV of the Fermi level it is lowest (0.28) at +0.75 eV."]}, "run_times": {"this_property": ["Our DFT code, r²SCAN single point with density of states (9 atoms, 12×12×12 k-mesh, 21×21×21 k-mesh for the density of states): 46 s on 16 vCPUs (AMD EPYC)."]}}